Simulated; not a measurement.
{"formula": "Ti4Mo2In3C3", "space_group": "C2/c", "property": "electric field gradients and quadrupole couplings", "method": {"name": "r²SCAN", "program": "dft", "known_error": "In our tests on 74 crystals, 83 quadrupole couplings of various elements lay typically 10% from the measured ones, and within 25% four times in five, though small ones can be far off."}, "notes": ["The gradients are for atoms at rest. Vzz is the tensor's principal value of largest size. A coupling is the size of eQVzz/h, for the isotope's tabulated quadrupole moment Q (Stone, IAEA, INDC(NDS)-0833, 2021). A site's number counts its element's sites in the structure's order.", "Spin–orbit coupling is left out, which can move the gradients at and beside In. In our tests it moved some heavy elements' by next to nothing, and Bi's in Bi₂Se₃ by over half."], "caution": "Some of these results are doubtful; see the notes after them.", "values": {"sites": {"Ti1": {"Vzz_1e21_V_per_m2": 1.82, "asymmetry": 0.61, "isotope": "49Ti", "quadrupole_coupling_size_MHz": 10.9, "highest_NQR_line_MHz": 2.24}, "Ti2": {"Vzz_1e21_V_per_m2": 1.83, "asymmetry": 0.45, "isotope": "49Ti", "quadrupole_coupling_size_MHz": 10.9, "highest_NQR_line_MHz": 2.29}, "Mo": {"Vzz_1e21_V_per_m2": 3.02, "asymmetry": 0.39, "isotope": "95Mo", "quadrupole_coupling_size_MHz": 1.61, "highest_NQR_line_MHz": 0.469}, "In1": {"Vzz_1e21_V_per_m2": -21.0, "asymmetry": 0.13, "Vzz_axis": "at 37° to its shortest bond (to Ti)", "isotope": "115In", "quadrupole_coupling_size_MHz": 392, "highest_NQR_line_MHz": 65.3}, "In2": {"Vzz_1e21_V_per_m2": -21.1, "asymmetry": 0.12, "Vzz_axis": "at 37° to its shortest bond (to Ti)", "isotope": "115In", "quadrupole_coupling_size_MHz": 394, "highest_NQR_line_MHz": 65.5}, "C1": {"Vzz_1e21_V_per_m2": -0.54, "asymmetry": 0.97}, "C2": {"Vzz_1e21_V_per_m2": 0.28, "asymmetry": 0.32}}}, "structure": {"cell": {"a": 9.298, "b": 5.387, "c": 14.42, "beta": 102.36}, "sites": [["Ti", "8f", 0.11, 0.0806, 0.0822], ["Ti", "8f", 0.2216, 0.0856, 0.4178], ["Mo", "8f", 0.0605, 0.4143, 0.9228], ["In", "4e", 0, 0.908, 0.25], ["In", "8f", 0.1626, 0.4207, 0.2494], ["C", "4c", 0.25, 0.25, 0], ["C", "8f", 0.0842, 0.2474, 0.5]], "relaxed_in": "r²SCAN", "starting_structure": "a calculated one from the Open Quantum Materials Database"}, "ground_state": {"method": "r²SCAN", "program": "dft", "energy_above_hull_meV_per_atom": 31, "magnetic_order": "none"}, "notes_on_the_results": {"notes": ["By Löwdin's projections, In1's p orbital along the axis of Vzz holds 1.03 electrons, and the two across it 0.67 each on average; In2's p orbital along the axis of Vzz holds 1.03 electrons, and the two across it 0.66 each on average. These counts move charge from anions to cations, so they compare only between sites with like neighbours, and to about 0.03 electron. In our tests such counts followed large changes of a gradient, but not always those of about 10%.", "At Ti1, Ti2, Mo, C1 and C2, a coarser mesh of k-points may change the gradient by up to a quarter, or by 0.04 × 10²¹ V/m² where it is small.", "Where the asymmetry is near 1, Vzz's sign and axis say little."]}, "run_times": {"this_property": ["r²SCAN single point with electric field gradients, 2 runs (24 atoms): 22 s (243 k-points) and 43 s (576 k-points) on 16 vCPUs (AMD EPYC).", "r²SCAN single point (24 atoms, 243 k-points): 36 s on 16 vCPUs (AMD EPYC).", "Together these used 27 vCPU-minutes."]}}